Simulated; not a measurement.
{"formula": "InMo6Te6", "space_group": "C2/m", "property": "electric field gradients and quadrupole couplings", "method": {"name": "r²SCAN+rVV10", "program": "dft", "known_error": "In our tests on 74 crystals, 83 quadrupole couplings of various elements lay typically 10% from the measured ones, and within 25% four times in five, though small ones can be far off."}, "notes": ["The gradients are for atoms at rest. Vzz is the tensor's principal value of largest size. A coupling is the size of eQVzz/h, for the isotope's tabulated quadrupole moment Q (Stone, IAEA, INDC(NDS)-0833, 2021). A site's number counts its element's sites in the structure's order.", "Spin–orbit coupling is left out, which can move the gradients at and beside In and Te. In our tests it moved some heavy elements' by next to nothing, and Bi's in Bi₂Se₃ by over half."], "structure": {"cell": {"a": 17.702, "b": 4.571, "c": 9.209, "beta": 111.66}, "sites": [["In", "2a", 0, 0, 0], ["Mo", "4i", 0.161, 0, 0.3987], ["Mo", "4i", 0.2786, 0, 0.6799], ["Mo", "4i", 0.3133, 0, 0.4244], ["Te", "4i", 0.1157, 0, 0.6589], ["Te", "4i", 0.1936, 0, 0.1191], ["Te", "4i", 0.4442, 0, 0.7165]], "relaxed_in": "r²SCAN+rVV10", "starting_structure": "a guess, made by putting other elements into another crystal's structure, and relaxing or resizing it with learned potentials"}, "values": {"sites": {"In": {"Vzz_1e21_V_per_m2": -7.27, "asymmetry": 0.07, "Vzz_axis": "at 16° to its shortest bond (to Te)", "isotope": "115In", "quadrupole_coupling_size_MHz": 136, "highest_NQR_line_MHz": 22.6}, "Mo1": {"Vzz_1e21_V_per_m2": -6.29, "asymmetry": 0.69, "isotope": "95Mo", "quadrupole_coupling_size_MHz": 3.34, "highest_NQR_line_MHz": 0.931}, "Mo2": {"Vzz_1e21_V_per_m2": -6.15, "asymmetry": 0.55, "isotope": "95Mo", "quadrupole_coupling_size_MHz": 3.27, "highest_NQR_line_MHz": 0.931}, "Mo3": {"Vzz_1e21_V_per_m2": -7.52, "asymmetry": 0.28, "isotope": "95Mo", "quadrupole_coupling_size_MHz": 4.0, "highest_NQR_line_MHz": 1.18}, "Te1": {"Vzz_1e21_V_per_m2": 10.6, "asymmetry": 0.35}, "Te2": {"Vzz_1e21_V_per_m2": 12.9, "asymmetry": 0.47}, "Te3": {"Vzz_1e21_V_per_m2": -17.1, "asymmetry": 0.73}}}, "ground_state": {"method": "r²SCAN+rVV10", "program": "dft", "energy_above_hull_meV_per_atom": 15, "magnetic_order": "none"}, "notes_on_the_results": {"notes": ["By Löwdin's projections, In's p orbital along the axis of Vzz holds 0.50 electrons, and the two across it 0.38 each on average. These counts move charge from anions to cations, so they compare only between sites with like neighbours, and to about 0.03 electron. In our tests an imbalance of under 0.2 electron followed the gradient poorly.", "At Mo1, Mo2, Mo3, Te1, Te2 and Te3, a coarser mesh of k-points may change the gradient by up to a quarter, or by 0.04 × 10²¹ V/m² where it is small."]}, "run_times": {"this_property": ["r²SCAN+rVV10 single point with electric field gradients, 2 runs (13 atoms): 22 s (288 k-points) and 35 s (588 k-points) on 16 vCPUs (AMD EPYC).", "r²SCAN+rVV10 single point (13 atoms, 288 k-points): 26 s on 16 vCPUs (AMD EPYC).", "Together these used 22 vCPU-minutes."]}}